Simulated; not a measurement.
{"formula": "Ba2Zn2O2TeSe", "space_group": "P3m1", "property": "electric field gradients and quadrupole couplings", "method": {"name": "r²SCAN", "program": "dft", "known_error": "In our tests on 74 crystals, 83 quadrupole couplings of various elements lay typically 10% from the measured ones, and within 25% four times in five, though small ones can be far off."}, "notes": ["The gradients are for atoms at rest. Vzz is the tensor's principal value of largest size. A coupling is the size of eQVzz/h, for the isotope's tabulated quadrupole moment Q (Stone, IAEA, INDC(NDS)-0833, 2021). A site's number counts its element's sites in the structure's order.", "Spin–orbit coupling is left out, which can move the gradients at and beside Te. In our tests it moved some heavy elements' by next to nothing, and Bi's in Bi₂Se₃ by over half.", "The remaining notes are on the crystal's structure and ground state.", "The gap of an oxide of Zn, Cd, In or tetravalent Sn in r²SCAN is often half the real one.", "With spin–orbit coupling a gap in r²SCAN is usually too narrow, so it needn't be nearer the real one than the gap without."], "structure": {"cell": {"a": 4.248, "c": 12.517}, "sites": [["Ba", "1a", 0, 0, 0], ["Ba", "1b", "1/3", "2/3", 0.4819], ["Zn", "1c", "2/3", "1/3", 0.2711], ["Zn", "1c", "2/3", "1/3", 0.7892], ["O", "1c", "2/3", "1/3", 0.4217], ["O", "1c", "2/3", "1/3", 0.9403], ["Te", "1a", 0, 0, 0.7044], ["Se", "1b", "1/3", "2/3", 0.2038]], "relaxed_in": "r²SCAN", "starting_structure": "a calculated one from the Open Quantum Materials Database"}, "values": {"sites": {"Ba1": {"Vzz_1e21_V_per_m2": 12.9, "asymmetry": 0.0, "isotope": "137Ba", "quadrupole_coupling_size_MHz": 73.5, "highest_NQR_line_MHz": 36.7}, "Ba2": {"Vzz_1e21_V_per_m2": 10.9, "asymmetry": 0.0, "isotope": "137Ba", "quadrupole_coupling_size_MHz": 62.4, "highest_NQR_line_MHz": 31.2}, "Zn1": {"Vzz_1e21_V_per_m2": -7.48, "asymmetry": 0.0, "Vzz_axis": "along c (towards a neighbouring O)", "isotope": "67Zn", "quadrupole_coupling_size_MHz": 22.1, "highest_NQR_line_MHz": 6.62}, "Zn2": {"Vzz_1e21_V_per_m2": -7.03, "asymmetry": 0.0, "Vzz_axis": "along c (towards a neighbouring O)", "isotope": "67Zn", "quadrupole_coupling_size_MHz": 20.7, "highest_NQR_line_MHz": 6.22}, "O1": {"Vzz_1e21_V_per_m2": 5.79, "asymmetry": 0.0, "isotope": "17O", "quadrupole_coupling_size_MHz": 3.58, "highest_NQR_line_MHz": 1.08}, "O2": {"Vzz_1e21_V_per_m2": 6.03, "asymmetry": 0.0, "isotope": "17O", "quadrupole_coupling_size_MHz": 3.73, "highest_NQR_line_MHz": 1.12}, "Te": {"Vzz_1e21_V_per_m2": -9.54, "asymmetry": 0.0}, "Se": {"Vzz_1e21_V_per_m2": -15.9, "asymmetry": 0.0}}}, "ground_state": {"method": "r²SCAN", "program": "dft", "energy_above_hull_meV_per_atom": 43, "magnetic_order": "none"}, "run_times": {"this_property": ["r²SCAN single point with electric field gradients (8 atoms, 225 k-points): 18 s on 4 vCPUs (AMD EPYC)."]}}